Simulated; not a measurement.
{"step": "Al(N(CH3)2)2(Cp)* → Al(N(CH3)2)(Cp)* + N(CH3)2*", "abbreviations": {"Cp": "cyclopentadienyl, C5H5"}, "face": "θ-CuAl₂(001)", "about": "Part of a network of reactions for the thermal atomic layer deposition of CuAl2 on itself. The slab was cut from the crystal at rev-vdW-DF2's lattice (a = 6.044, c = 4.870 Å), and is 7.1 Å thick, with its lowest 55% of atoms held and Al outermost. In rev-vdW-DF2 it had the lowest surface energy of 29 endings of 9 low-index faces that aren't polar, each in its smallest cell, at chemical potentials midway between those of the film's equilibria with its two neighbouring solids. In rev-vdW-DF2's tests of this slab with Cl, CO and an adatom, a finer k-mesh than the energies' moved an energy of adsorption by up to 0.07 eV (5.8%), a wider cell (where the site was the same) by 0.02 eV (1.8%), and more held layers by 0.10 eV (8.0%), where the percentages are of those energies' mean size. The film is taken to be this form of the crystal, though it may grow in another, or be amorphous.", "method": "Plane-wave PAW DFT in our DFT code. rev-vdW-DF2 made the structures and vibrations, from starts that learned potentials proposed, and r²SCAN+rVV10, optB88-vdW and RPBE are single points on those structures. optB88-vdW is close kin to rev-vdW-DF2, so their agreement shows little, and RPBE has no dispersion, so it binds large fragments too weakly. A star marks what is adsorbed. Each fragment is alone in its cell on a clean face, where a film that grows is crowded and rough. Energies are electronic, with no zero-point energy unless they say so. The slab is Al80Cu30, with its lowest 60 atoms held, in a cell of 1.83 nm² by 25 Å, with a dipole correction. Its k-mesh is 2×2 shifted for structures and 3×3 for energies, which are extrapolated from a Gaussian smearing of 0.2 eV. Each energy had a search for lower electronic states. rev-vdW-DF2's also tested for a magnet, and the other methods have spin only where it found one. Wavenumbers are with the slab held still, so by the reduced mass the stretch of a bond to one of its atoms is too low, by up to about half where that atom is much the lighter. Reactants and products are each at their lowest found, and apart, from runs that aren't among those timed here. Free molecules and solids were relaxed in rev-vdW-DF2 too, in cells and meshes of their own, and each method has one cutoff for them and the slab. Atoms count as bonded within 1.22 times the sum of their covalent radii plus 0.1 Å, and hollows of different stacking aren't told apart.", "search": "The learned potential PET-MAD began 18 scans and 40 guesses with the bonds half made, and refined the lowest, which it also tried at 24 other places. Another learned potential climbed from 32 copies of the lowest tops. DFT tried 3 of the lowest paths, and a lower one may exist. Moves between sites and conformers are taken to be faster than the step. One calculator jumped between all these structures, which is the likely cause of any warning on its trajectory's energy.", "known_errors": ["Against 15 barriers of small molecules on Ru, Rh, Ir and NiAl, derived from measurements (three are those of functionals that match molecular beams, one of them RPBE), the mean absolute error was 0.41 eV (46% of the mean size) in rev-vdW-DF2, 0.50 (55%) in r²SCAN+rVV10, 0.35 (39%) in optB88-vdW and 0.16 (18%) in RPBE. On average rev-vdW-DF2 put the 7 from the gas 0.56 eV (77%) too low, the 5 splittings on the surface 0.29 eV (31%) too low and the 3 recombinations 0.28 eV (22%) too high. In rev-vdW-DF2, 29 differences between them of over 0.2 eV (0.87 on average) were 58% off, and 86% had the right sign. So rev-vdW-DF2 missed our pass mark (0.2 eV and 25%, with differences under 50% off and 85% right in sign). RPBE met it. Trends between faces are barely tested. No measured case had a halogen, a precursor or a large ligand, or was on Mo or a silicide.", "In all 26 whole reactions that were checked against tabulated enthalpies (of metal halides, carbonyls and RuO₄), all four methods put the way from the gaseous precursor to the film too far uphill, by a mean 1.6 to 1.9 eV a molecule (47% to 57% of the mean size). Their spread doesn't show this error, and how it's shared among the steps is unknown.", "A random 162 steps were searched again on PET-MAD alone, about three times as hard and from another seed. In rev-vdW-DF2 its top was over 0.1 eV lower (about 14% of a typical barrier) in 24, and that much higher in 11. Only 10 of the lower ones were converged saddles that lead to the products, and those were at most 0.5 eV lower.", "As a test of the program alone, VASP made r²SCAN+rVV10 single points on the same structures for 1099 steps of smaller fragments without spin. Its barriers differed from our DFT code's by a mean 0.004 eV (0.6% of their mean size), and by at most 0.03."], "outcome": "The top is a saddle that was converged on DFT's forces, with a negative curvature along its mode. DFT relaxations from its two sides gave the structures before and after it. Those could stop at 0.05 eV/Å, so either may be a shelf and no true minimum.", "top_above_the_reactants_eV": {"rev-vdW-DF2": 0.65, "r²SCAN+rVV10": 0.87, "optB88-vdW": 0.64, "RPBE": 0.6, "range": "0.27 eV, 39% of their mean size (0.23 eV without RPBE)"}, "top_above_the_free_molecule_eV": {"rev-vdW-DF2": -1.96, "r²SCAN+rVV10": -1.92, "optB88-vdW": -2.1, "RPBE": -0.4, "range": "1.70 eV, 107% of their mean size (0.18 eV without RPBE)", "signs": "agree"}, "reaction_energy_eV": {"rev-vdW-DF2": -0.01, "r²SCAN+rVV10": -0.04, "optB88-vdW": -0.01, "RPBE": -0.08, "range": "0.07 eV, of values near zero (0.03 eV without RPBE)", "signs": "too near zero to tell"}, "rates": {"about": "By transition-state theory, at kT/h over the highest in free energy of the top and the two sides, with no tunnelling, diffusion or count of equivalent paths. Where two fragments meet, a constant is per site, and is to be multiplied by both coverages. The adsorbate's atoms vibrate harmonically on a rigid slab, with imaginary modes and those under 50 cm⁻¹ raised to that, which understates the entropy of what is loosely bound.", "°C": [200, 300, 400], "forward": {"rev-vdW-DF2_zero_point_change_to_the_top_eV": -0.05, "rev-vdW-DF2_prefactor_over_the_top_at_300_°C_per_s": "1.9e+13", "log10_rate_constant_per_s": {"rev-vdW-DF2": [6.9, 8.0, 8.9], "r²SCAN+rVV10": [4.5, 6.1, 7.2], "optB88-vdW": [7.0, 8.1, 8.9], "RPBE": [7.4, 8.5, 9.3], "range": [2.9, 2.4, 2.1], "range_without_RPBE": [2.5, 2.0, 1.7]}}, "backward": {"rev-vdW-DF2_zero_point_change_to_the_top_eV": 0.01, "rev-vdW-DF2_prefactor_over_the_top_at_300_°C_per_s": "1.5e+12", "log10_rate_constant_per_s": {"rev-vdW-DF2": [4.9, 6.2, 7.1], "r²SCAN+rVV10": [2.3, 4.0, 5.2], "optB88-vdW": [5.1, 6.3, 7.2], "RPBE": [4.9, 6.1, 7.0], "range": [2.8, 2.3, 2.0], "range_without_RPBE": [2.8, 2.3, 2.0]}}, "from_the_gas": {"about": "Of an ideal gas that is trapped at every collision, and then either leaves or takes this step, on 15 sites a nm².", "collisions_per_site_and_s_at_10_Pa": [6000.0, 5500.0, 5000.0], "log10_chance_per_collision": {"rev-vdW-DF2": [0.0, 0.0, 0.0], "r²SCAN+rVV10": [0.0, 0.0, 0.0], "optB88-vdW": [0.0, 0.0, 0.0], "RPBE": [-3.4, -4.0, -4.3], "range": [3.4, 4.0, 4.3], "range_without_RPBE": [0.0, 0.0, 0.0]}}}, "in_rev-vdW-DF2": {"apart": {"Al(N(CH3)2)2(Cp)*": "Al to 3 Al; N to 1 Al (×2)", "Al(N(CH3)2)(Cp)*": "Al to 3 Al; N to 1 Al", "N(CH3)2*": "N to 2 Al"}, "along_the_path": {"before": {"eV_against_the_top_on_the_structures_mesh": -0.31, "parting_Al1–N6_Å": 2.03, "bonded": "Al to 2 Al; N to 1 Al (×2)"}, "top": {"eV_against_the_top_on_the_structures_mesh": 0.0, "parting_Al1–N6_Å": 2.87, "bonded": "Al to 2 Al; N to 1 Al (×2)"}, "after": {"eV_against_the_top_on_the_structures_mesh": -0.22, "parting_Al1–N6_Å": 4.33, "bonded": "Al to 3 Al; N to 1 Al (×2)"}}, "at_the_top": {"bonds_to_the_slab_Å": {"Al1–Al(s)": [2.54, 3.06], "N6–Al(s)": [1.93], "N15–Al(s)": [2.03]}, "own_bonds_Å": {"C2–N6": 1.47, "N6–C7": 1.47, "Al1–N15": 2.05, "C11–N15": 1.48, "N15–C16": 1.48, "Al1–C22": 2.42, "C20–C22": 1.41, "Al1–C24": 2.16, "C22–C24": 1.43, "Al1–C26": 2.32, "C24–C26": 1.44, "C20–C28": 1.41, "C26–C28": 1.42}, "bader_charge_e": -1.37, "bader_charges_e": {"Al1": 1.13, "C2": 0.31, "N6": -1.34, "C7": 0.32, "C11": 0.3, "N15": -1.48, "C16": 0.28, "C20": -0.08, "C22": -0.19, "C24": -0.35, "C26": -0.24, "C28": -0.09}, "work_function_eV": {"clean": 4.06, "with_it": 3.67}, "largest_move_of_a_slab_atom_Å": 0.58, "wavenumbers_cm-1": "95i 44 50 55 68 81 105 124 135 141 162 185 205 222 228 244 254 265 280 287 295 309 360 405 446 467 483 574 592 747 749 787 827 837 843 874 875 895 996 1004 1008 1021 1051 1054 1068 1071 1084 1093 1117 1120 1132 1190 1192 1241 1344 1350 1376 1378 1398 1403 1406 1415 1423 1427 1428 1430 1437 1439 1448 1452 2841 2847 2884 2893 2899 2919 2941 2959 2961 2979 2992 3023 3108 3121 3131 3135 3150", "structure_Å": "Al1 0.00 0.00 2.55; C2 2.11 2.79 2.93; H3 2.88 3.55 2.72; H4 1.15 3.15 2.52; H5 2.00 2.73 4.03; N6 2.46 1.48 2.37; C7 3.58 0.94 3.16; H8 4.41 1.66 3.24; H9 3.99 0.03 2.70; H10 3.25 0.69 4.19; C11 1.92 -2.16 3.06; H12 2.25 -3.21 2.96; H13 2.69 -1.53 2.61; H14 1.84 -1.92 4.14; N15 0.62 -1.95 2.39; C16 -0.34 -2.93 2.96; H17 -0.37 -2.86 4.06; H18 -1.35 -2.75 2.57; H19 -0.04 -3.95 2.69; C20 -2.28 1.22 3.46; H21 -3.12 1.57 2.87; C22 -2.05 -0.12 3.84; H23 -2.72 -0.96 3.67; C24 -0.81 -0.17 4.55; H25 -0.41 -1.01 5.11; C26 -0.26 1.16 4.55; H27 0.65 1.46 5.05; C28 -1.19 2.00 3.88; H29 -1.05 3.06 3.68; Al(s) -0.29 0.99 0.23; Al(s) 0.49 -2.09 0.37; Al(s) 2.74 1.49 0.47"}}, "notes": ["Whatever has over nine atoms other than H is in a wider cell than the rest. Each energy is taken against its own cell's clean slab.", "No barrier was sought between the gas and its adsorbed state."], "run_times": ["a search for a fragment's poses with the learned potential PET-MAD (139 atoms): 1,414 s on 16 vCPUs (AMD EPYC).", "a search for a step's saddles with the learned potential PET-MAD (139 atoms): 1,305 s on 16 vCPUs (AMD EPYC).", "rev-vdW-DF2 search for a saddle and its ends in our DFT code, with the learned potential PET-MAD choosing the steps, 2 runs (139 atoms): 2,019 to 3,336 s each on 16 vCPUs (Intel Xeon).", "rev-vdW-DF2 relaxation of a slab in our DFT code (110 atoms): 31 s on 16 vCPUs (AMD EPYC).", "rev-vdW-DF2 single point on a slab in our DFT code, with a search for lower electronic states, 3 runs (110 to 139 atoms): 31 to 299 s each on 16 vCPUs (AMD EPYC).", "r²SCAN+rVV10 single point on a slab in our DFT code, with a search for lower electronic states, 2 runs (110 to 139 atoms): 165 to 268 s each on 16 vCPUs (AMD EPYC, Intel Xeon).", "optB88-vdW single point on a slab in our DFT code, with a search for lower electronic states, 2 runs (110 to 139 atoms): 66 to 92 s each on 16 vCPUs (AMD EPYC).", "RPBE single point on a slab in our DFT code, with a search for lower electronic states, 2 runs (110 to 139 atoms): 41 to 388 s each on 16 vCPUs (AMD EPYC, Intel Xeon).", "searches for saddles and their ends with a learned potential, and not DFT (139 atoms): 13 s on one shared H100.", "rev-vdW-DF2 force constants of an adsorbate by finite differences in our DFT code, 5 runs (139 atoms): 792 to 2,889 s each on 16 vCPUs (AMD EPYC, Intel Xeon)."]}